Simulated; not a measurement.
{"property": "the formation energy of a kink in a step, from a kinked vicinal face", "crystal": "fcc Pt", "terrace": "(111)", "step": "the A step (close-packed, with a square microfacet)", "kinked_faces": "(15 13 23)", "series": ["Kinks in the A step (close-packed, with a square microfacet) on Pt(111), by the kinks' spacing", "Kinks every 4.5 periods in the A step (close-packed, with a square microfacet) between the (111) terraces of fcc crystals, by the crystal"], "method": "Plane-wave PAW DFT in VASP 6.6.1, in r²SCAN+rVV10, PBEsol, RPBE and LDA, with the dataset Pt (made for PBE), a cutoff of 400 eV and 0.3 eV of first-order Methfessel–Paxton smearing, from which the energies are extrapolated to none. In rVV10, b is 11.95. PBEsol relaxed the atoms, keeping their symmetry, until no force passed 0.008 eV/Å, with rough real-space projectors and at least 8 k-points in the whole zone. Each method's energy is a single point on that structure, stretched to the method's own bulk lattice, on at least 33 k-points in PBEsol and as dense a mesh in the others. Each slab's energy includes a small correction for the truncation of its Ewald sum. The runs have no spin. There is no spin–orbit, zero-point or thermal term. No reconstruction was tried, though some real faces and edges have one.", "definitions": "At a kink a step moves sideways by one row of atoms. Its energy is that of a vicinal face with regularly kinked steps, less that of its terraces, from flat slabs, and less that of the same length of straight step, from a vicinal face with nearly the same terraces' width and thickness. It includes the kinks' interaction at this spacing. The distance between thermal kinks is an estimate for independent single kinks with no vibrational entropy: a × (1 + exp(ε/kT)/2), where a is the spacing of the edge's atoms and ε is the kink's energy. Each slab was cut from the bulk crystal with a centre of inversion, so that its two faces are alike, and no atom is held. Lengths are in Å, and atoms are listed from the outermost in. Neighbours are those within 3.32 Å as cut. An atom's move and the mean change in its distances to them are from the slab as cut. Its d centre is the mean energy of its filled d states, relative to the Fermi level.", "kink_energy_meV": {"r²SCAN+rVV10": 176, "PBEsol": 187, "RPBE": 132, "LDA": 199}, "changes_in_PBEsol's_kink_energy_in_numerical_checks": {"slabs about 12.5 Å thick in place of 18": "+11 meV (6%)", "a k-mesh about 1.25 times as coarse each way": "+7 meV (4%)"}, "trial_with_spin": "In r²SCAN+rVV10, on the relaxation's k-mesh and begun with 1 μB on each transition-metal atom, the thinner kinked slab kept up to 0.14 μB on an atom, and changed in energy by -9 meV for each kink, with its terrace and all that lies beneath.", "mean_distance_between_thermal_kinks_nm": {"25 °C": {"r²SCAN+rVV10": 130.0, "PBEsol": 200.0, "RPBE": 24.0, "LDA": 320.0}, "200 °C": {"r²SCAN+rVV10": 11.0, "PBEsol": 14.0, "RPBE": 3.8, "LDA": 19.0}, "400 °C": {"r²SCAN+rVV10": 3.2, "PBEsol": 3.8, "RPBE": 1.6, "LDA": 4.6}}, "straight_step's_energy_at_this_thickness_meV_per_period": {"r²SCAN+rVV10": 364, "PBEsol": 383, "RPBE": 266, "LDA": 406}, "in_PBEsol": {"kinked_slabs": [{"kinks'_spacing_ang": 12.5, "terraces'_mean_width_ang": 9.1, "missing_neighbours_per_kink_beyond_the_straight_step's": 1.0, "fall_in_the_kink's_energy_by_relaxation_meV": 126, "face": "(15 13 23)", "atoms": {"Pt": 135}, "thickness_in_the_terrace's_layers": 7.9, "cell_ang": [[12.691, 0.0, 0.0], [0.302, 9.18, 0.0], [0.0, 0.0, 29.3]], "upper_face's_atoms_that_lack_neighbours": ["Pt at 7.34 6.19 23.06; 6 neighbours; moved by +0.09 -0.25 -0.23; bonds -3.8%; d centre -2.56 eV", "Pt at 9.97 5.72 22.94; 7 neighbours; moved by +0.00 -0.22 -0.22; bonds -2.8%; d centre -2.67 eV", "Pt at 12.64 5.25 22.82; 7 neighbours; moved by -0.05 -0.18 -0.21; bonds -2.5%; d centre -2.65 eV", "Pt at 2.66 4.78 22.72; 7 neighbours; moved by -0.06 -0.14 -0.18; bonds -2.1%; d centre -2.60 eV", "Pt at 5.42 4.31 22.64; 8 neighbours; moved by -0.02 -0.10 -0.13; bonds -1.1%; d centre -2.69 eV", "Pt at 8.15 3.73 22.58; 9 neighbours; moved by -0.01 -0.17 -0.06; bonds -0.7%; d centre -2.83 eV", "Pt at 10.86 3.25 22.45; 9 neighbours; moved by -0.02 -0.15 -0.06; bonds -0.8%; d centre -2.85 eV", "Pt at 0.88 2.79 22.34; 9 neighbours; moved by -0.03 -0.11 -0.05; bonds -0.7%; d centre -2.85 eV", "Pt at 3.63 2.34 22.22; 9 neighbours; moved by +0.00 -0.05 -0.03; bonds -0.7%; d centre -2.86 eV", "Pt at 6.33 1.80 22.14; 9 neighbours; moved by -0.01 -0.08 +0.01; bonds -0.6%; d centre -2.81 eV", "Pt at 9.05 1.28 22.03; 9 neighbours; moved by -0.01 -0.09 +0.03; bonds -0.7%; d centre -2.83 eV", "Pt at 11.78 0.80 21.92; 9 neighbours; moved by -0.01 -0.06 +0.05; bonds -0.7%; d centre -2.84 eV", "Pt at 1.79 0.34 21.80; 9 neighbours; moved by -0.02 -0.02 +0.06; bonds -0.8%; d centre -2.83 eV", "Pt at 4.79 9.05 21.69; 9 neighbours; moved by -0.04 +0.02 +0.08; bonds -0.7%; d centre -2.81 eV", "Pt at 7.53 8.49 21.65; 10 neighbours; moved by -0.03 -0.03 +0.17; bonds +0.7%; d centre -2.85 eV", "Pt at 10.27 7.99 21.50; 10 neighbours; moved by +0.00 -0.03 +0.14; bonds +0.8%; d centre -2.82 eV", "Pt at 0.30 7.51 21.39; 10 neighbours; moved by +0.00 +0.00 +0.16; bonds +0.6%; d centre -2.85 eV", "Pt at 2.98 7.04 21.30; 10 neighbours; moved by -0.04 +0.03 +0.20; bonds +0.6%; d centre -2.85 eV", "Pt at 5.63 6.56 21.08; 11 neighbours; moved by -0.11 +0.07 +0.11; bonds +0.4%; d centre -3.10 eV"]}], "straight_slab": {"terraces'_width_ang": 8.8, "face": "(335)", "atoms": {"Pt": 29}, "thickness_in_the_terrace's_layers": 7.9, "cell_ang": [[2.769, 0.0, 0.0], [1.385, 9.08, 0.0], [0.0, 0.0, 28.7]], "upper_face's_atoms_that_lack_neighbours": ["Pt at 1.38 5.07 22.51; 7 neighbours; moved by +0.00 -0.21 -0.21; bonds -2.2%; d centre -2.61 eV", "Pt at 2.77 2.81 22.06; 9 neighbours; moved by +0.00 -0.15 -0.05; bonds -0.7%; d centre -2.84 eV", "Pt at 1.38 0.56 21.57; 9 neighbours; moved by +0.00 -0.07 +0.05; bonds -0.7%; d centre -2.84 eV", "Pt at 1.38 7.37 21.09; 10 neighbours; moved by +0.00 -0.02 +0.17; bonds +0.7%; d centre -2.83 eV"]}}, "bulk_lattices_ang": {"r²SCAN+rVV10": {"a": 3.935}, "PBEsol": {"a": 3.917}, "RPBE": {"a": 3.991}, "LDA": {"a": 3.902}}, "doubts": ["Some of these results are doubtful; see the notes after them."], "notes_on_the_results": {"doubts": ["In r²SCAN+rVV10, spin lowers the thinner kinked slab by 9 meV for each kink, so that method's values, which are without spin, aren't of its lowest state. The other methods weren't tried with spin."]}, "run_times": ["r²SCAN+rVV10 fit of a bulk lattice, in VASP (1 atoms): 153 s on 16 vCPUs (AMD EPYC).", "PBEsol fit of a bulk lattice, in VASP (1 atoms): 38 s on 16 vCPUs (AMD EPYC).", "RPBE fit of a bulk lattice, in VASP (1 atoms): 43 s on 16 vCPUs (AMD EPYC).", "LDA fit of a bulk lattice, in VASP (1 atoms): 37 s on 16 vCPUs (AMD EPYC).", "PBEsol relaxation of a slab, in VASP, 10 runs (4 to 29 atoms): 54 to 828 s each on 16 vCPUs (AMD EPYC, Intel Xeon).", "r²SCAN+rVV10 single point of a slab, in VASP, 9 runs (4 to 29 atoms): 139 to 1,878 s each on 16 vCPUs (AMD EPYC, Intel Xeon).", "PBEsol relaxation of a slab, in VASP, which ended unfinished (135 atoms): 7,245 s on 32 vCPUs (Intel Xeon).", "PBEsol relaxation of a slab, in VASP, 2 runs (94 to 135 atoms): 4,223 to 7,292 s each on 32 vCPUs (AMD EPYC).", "r²SCAN+rVV10 single point of a slab, in VASP, 3 runs (94 to 135 atoms): 982 to 22,885 s each on 32 vCPUs (AMD EPYC).", "PBEsol single point of a slab, in VASP, 11 runs (4 to 29 atoms): 28 to 697 s each on 16 vCPUs (AMD EPYC, Intel Xeon).", "PBEsol single point of a slab, in VASP, 3 runs (94 to 135 atoms): 5,755 to 15,370 s each on 32 vCPUs (AMD EPYC).", "RPBE single point of a slab, in VASP, 9 runs (4 to 29 atoms): 38 to 759 s each on 16 vCPUs (AMD EPYC, Intel Xeon).", "RPBE single point of a slab, in VASP (135 atoms): 12,780 s on 32 vCPUs (AMD EPYC).", "LDA single point of a slab, in VASP, 9 runs (4 to 29 atoms): 36 to 970 s each on 16 vCPUs (AMD EPYC, Intel Xeon).", "LDA single point of a slab, in VASP (135 atoms): 12,059 s on 32 vCPUs (AMD EPYC)."]}